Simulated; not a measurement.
{"formula": "WO3", "space_group": "P2_1/c", "property": "point defect", "of": {"defect": "Sb on W's site", "site": ["W", "4e", 0.0331, 0.0301, 0.2807]}, "method": {"name": "HSE06 supercell at one k-point, with the atoms relaxed from where r²SCAN left them after a search in PBEsol, and corrected for its size", "program": "VASP 6.6.1, with our DFT code for the band gap and the permittivities, and pydefect 0.10.1 for the correction", "known_error": "Only two deep acceptors' levels were checked, which were 0.06 and 0.13 eV deeper than measured; those tests had no relaxation in the hybrid."}, "notes": ["VASP then relaxed the perfect cell and five of the defect's structures in HSE06, on the same lattice. The perfect cell's atoms moved by up to 0.07 Å, which gained 0.17 eV, and the defect's structures were given the same moves beforehand. The valence-band top is the perfect cell's highest level, moved by r²SCAN's step from its k-point to the true top, and the gap of 2.9 eV is HSE06's by our DFT code. These values leave out spin–orbit coupling, which narrows the ground state's gap by 0.08 eV.", "Only the nearest neighbours are listed, so longer bonds may be left out. An element's sites are numbered in the order in which the structure lists them.", "In such a compound of W, HSE06's gap may be too wide as well as too narrow, and the levels' depths err with it.", "The remaining notes are on the crystal's structure and ground state.", "The gap in r²SCAN is typically 20 to 30% too narrow, by our tests."], "caution": "Some of these results are doubtful; see the notes after them.", "values": {"host_band_gap_eV": 2.9, "stable_charges": null, "transition_levels": [{"charges": "+2/-1", "above_valence_band_eV": null, "below_conduction_band_eV": null}]}, "structure": {"cell": {"a": 7.341, "b": 7.554, "c": 10.603, "beta": 133.12}, "sites": [["W", "4e", 0.0331, 0.0301, 0.2807], ["W", "4e", 0.4688, 0.5255, 0.7168], ["O", "4e", 0.0229, 0.2406, 0.7353], ["O", "4e", 0.2134, 0.0106, 0.9951], ["O", "4e", 0.2238, 0.0355, 0.5055], ["O", "4e", 0.2787, 0.5339, 0.2787], ["O", "4e", 0.2801, 0.5336, 0.7807], ["O", "4e", 0.5026, 0.7405, 0.2206]], "relaxed_in": "r²SCAN", "starting_structure": "a measured one from the Crystallography Open Database"}, "ground_state": {"method": "r²SCAN", "program": "our DFT code", "energy_above_hull_meV_per_atom": 0, "magnetic_order": "none"}, "notes_on_the_results": {"notes": ["Charges from +3 to −1 were calculated, in a supercell of 64 atoms whose images lie 10.5 Å apart. There, at one mean-value k-point, away from Γ, VASP relaxed 98 defect structures with PBEsol, and then, with r²SCAN, the best at each charge that the defect held. A relaxation stops, often at its first step in the second functional, once it is predicted to gain under 4 meV more in the first or 8 meV in the second, and that gain is counted. One that runs out of steps may have up to 50 meV left. The size correction (after Kumagai and Oba) uses a static permittivity of 11 to over 200 by axis. Each of two sites of W had its own search through the charges. The numbers here are for the site W1, on which the defect costs least in r²SCAN, to within 0.05 eV, at a charge of +2.", "The study in r²SCAN has these doubts. The closed shell at a charge of +1 came out unstable beside a stable open one, from whose structure it wasn't started. So a lower form or spin of it may have been missed, and its energy and levels aren't settled. The hybrid started only from its structures, so a level beside a charge of +1 isn't settled here either.", "With r²SCAN, VASP also ran the states that are stable or nearly so in a larger supercell, of 128 atoms whose images lie 13.0 Å apart, but not every run there finished and came to rest. So they all keep the first cell's energies.", "As the Fermi level rises through the gap, the defect's charge seems to go from +2 to −1. (+2/−1) isn't settled, and came out 0.99 eV above the valence-band top and 1.91 eV below the conduction-band bottom. It takes more than one electron at once (negative U), and there the charge +1 lies 0.36 eV higher and 0 lies 0.18 eV higher.", "Counting from the valence-band top, the study from r²SCAN's energies, in the same gap, has (+2/−1) at 0.90 eV. Not all of that study's levels are settled.", "At a charge of −1, it has 6 O at 1.91 to 2.07 Å, where W had 6 O at 1.75 to 2.16 Å. At a charge of +2, with one unpaired electron and 94% of the atoms' spin on two O, it has 6 O at 1.87 to 2.25 Å, where W had 6 O at 1.75 to 2.16 Å, and lies 0.4 Å off the site, and one O atom has moved 1.4 Å off its site.", "At a charge of +1 it can rearrange, but the best such structure that was found misses being stable by 0.36 eV where it comes nearest: it has 6 O at 1.91 to 2.01 Å, where W had 5 O at 1.75 to 2.07 Å, and lies 0.4 Å off the site, and one O atom has moved 1.1 Å off its site.", "At a charge of +3 the run of a structure that isn't among the stable ones in r²SCAN didn't finish soundly, and is left out.", "The defect's own relaxation in HSE06 gained 0.05 eV at +2, 0.08 eV at +1, 0.04 eV at 0 and 0.02 eV at −1.", "The following capture's numbers are only for information, and aren't settled, since one of its two states isn't counted as stable. At a charge of 0 the defect can capture an electron from the conduction-band bottom, which frees 2.09 eV. The atoms then move, by 3.4 amu^½ Å in mass-weighted distance, and give 1.46 eV to phonons, so the emission peaks at 0.62 eV. Of that relaxation, 0.35 eV is the correction for the cell's size, mostly for the ions' polarisation beyond it. The motion and its forces are only those within the cell. By the forces that set off that motion, the phonons' mean energy is 55 meV, and so the Huang–Rhys factor is 26. That makes the band 0.67 eV wide at half its height in the cold, and 0.75 eV at 300 K. The two states' parabolas cross 0.07 eV up, which is the classical barrier to capture without light. Any error in HSE06's gap passes into these energies. This capture is at the level (0/−1), 0.81 eV above the valence-band top and 2.09 eV below the conduction-band bottom. That isn't among the levels above, since the state at a charge of 0 misses being stable by 0.18 eV where it comes nearest. In that state, with one unpaired electron and 77% of the atoms' spin on one O, it has 6 O at 1.91 to 2.01 Å, where W had 5 O at 1.75 to 2.07 Å, and lies 0.3 Å off the site.", "At a charge of −1 at least one starting structure didn't settle, or rearranged the whole cell, and is left out.", "The levels on the other site are only for information, and are from r²SCAN's energies, counted from HSE06's valence-band top. On W2 it costs 0.04 eV more in mid-gap, and has (+2/−1) at 0.90 eV."]}, "run_times": {"this_property": ["Our DFT code, HSE06 single point with band energies (32 atoms, 3×3×3 k-mesh, bands at 6 k-points): 4.5 min on 16 vCPUs (AMD EPYC).", "Our DFT code, r²SCAN single point with band energies (32 atoms, 54 k-points, bands at 4 k-points): 7 s on 16 vCPUs (AMD EPYC).", "Our DFT code, r²SCAN DFPT Γ-point phonons, permittivity and Born charges with their ground state (32 atoms, 36 k-points, 36-point k-mesh for the density and further k-points of its own for the field's response): 10 s on one H100 GPU.", "Our DFT code, r²SCAN DFPT Γ-point phonons with their ground state (32 atoms, 128 k-points): 2.9 min on 16 vCPUs (AMD EPYC).", "pydefect, finite-size charge corrections, 107 runs: 2 to 4 s each on 4 vCPUs, summing to 4.9 min.", "Its runs, timed or not, include those on the perfect crystal, and the semilocal search for the defect's structures."]}}